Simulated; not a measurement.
{"formula": "Cu2MgO3", "space_group": "Pmmn", "property": "a calculation that gave no result", "of": {"calculation": "a search for hops in a learned potential", "settings": {"ion": "O", "by": "interstitial"}}, "method": {"name": "a search for hops in a learned potential, for the crystal as relaxed in r²SCAN", "program": "UPET 0.3.1, and the DFT code"}, "notes": ["The remaining notes are on the crystal's structure and ground state.", "r²SCAN can choose the wrong magnetic order, or give one to a crystal that really has none."], "caution": "The crystal's structure or ground state is in some doubt; see the notes after the results.", "structure": {"origin_choice": 2, "cell": {"a": 4.001, "b": 9.383, "c": 3.184}, "sites": [["Cu", "4e", 0.25, 0.5868, 0.1646], ["Mg", "2a", 0.25, 0.25, 0.3815], ["O", "2b", 0.25, 0.75, 0.5233], ["O", "4e", 0.25, 0.097, 0.8897]], "relaxed_in": "r²SCAN", "starting_structure": "a measured one from the Crystallography Open Database"}, "ground_state": {"method": "r²SCAN", "program": "dft", "energy_above_hull_meV_per_atom": 35, "magnetic_order": "antiferromagnetic"}, "notes_on_the_results": {"notes": ["No barrier is given for interstitial O, since the search in the learned potential failed to reach the saddle of a hop that may decide the barrier. So DFT had no sound path to calculate. The search ran in the learned potential PET-OMat, in a supercell of 72 atoms that repeats every 8.0 Å, with the crystal's lattice held. The interstitial and its saddles were then relaxed again in a cell of 288 atoms (14.0 Å), whose energies are given. The potential has no notion of charge. The interstitial can rest in several forms. Form A is at (0.16, 0.07, 0.62), with 2 Cu at 1.86 to 2.15 Å, 1 Mg at 2.03 Å and 1 O at 1.46 Å. Form B, which is 0.35 eV higher, is a pair of O atoms 1.53 Å apart that share one O1 site. Form C, which is 0.39 eV higher, is a pair of O atoms 2.33 Å apart that share one O2 site. Form D, which is 0.50 eV higher, is at (0.75, 0.25, 0.20), with 2 Mg at 2.03 to 2.12 Å, 2 Cu at 2.11 Å and 1 O at 1.52 Å. Energies are counted from the interstitial's lowest form. The interstitial's lowest hops are one from form C to form C, of 1.63 Å along a, with its saddle at 0.44 eV; one from form A to form C, of 1.56 Å, at 0.54 eV; one from form C to form C, in which 3 atoms move together, by 2.78, 1.56 and 0.94 Å, at 0.55 eV; one from form C to form C, in which 3 atoms move, but not in step, by 1.81, 1.56 and 0.94 Å, at 0.56 eV; one from form C to form C, in which 3 atoms move together, by 1.93, 0.94 and 0.94 Å, at 0.56 eV. Of 40 candidate hops, 14 were followed to a saddle. The search dropped 12 of the 40 beforehand, for lying over about 5 eV halfway or for sliding to another resting place. As the potential relaxes them, without DFT, the hops that it followed to a saddle cross the crystal along a at 0.55 eV, which is at best an upper limit. That figure doesn't count as a value. As the potential relaxes it, a form of the interstitial has equivalent places 0.7 Å apart, which the search counts as one. No saddle was sought for the step between them, so if the path needs that step, the barrier may be higher. Halfway along, and roughly relaxed by the potential in the smaller cell, one hop whose saddle wasn't reached lies at 0.56 eV. The search broke down there, so that is no result. Every barrier, place, length and energy here, but the perfect crystal's, comes from structures that the learned potential relaxed and DFT didn't. Fixed settings of the search for hops, unless a run says otherwise: BFGS relaxes the defect's forms to 0.015 eV/Å or for 150 steps, whichever comes first. Each hop is first relaxed halfway along, in up to 5 of the roomiest ways past the atoms in between. Only hops that may bear on a barrier, and a few more, get a band, by one of those ways. Another way gets one only if its middle lies below that band's top, so a lower way can be missed. A band starts with 5 to 9 images between its ends, and has springs of 1 eV/Å² and the improved tangent. FIRE moves it to 0.3 eV/Å or for 25 steps, and then, with its top image climbing and looser limits for the others, to 0.04 eV/Å or for 80 steps. A band that passes a resting place is split there. A top image that hasn't settled is then moved on its own, by BFGS. A hop is given up if its ends relax to other places, if over 0.12 eV/Å is left on its top image, or if an atom jumps over 2.2 Å between images. In a larger cell BFGS relaxes each form and saddle to 0.01 eV/Å or for 110 steps, with a saddle kept from moving along its unstable mode, or along its band if none is found. It counts as lost there if its fastest atom's distance to one of its 4 nearest neighbours changes by over 0.3 Å. Any band still running 120 minutes into the search is stopped, and so is any relaxation at 180 minutes. Fixed settings of the denser bands in PET-OMat: up to 12 hops that still have no saddle, and may decide the easiest path or the barrier that was asked for, get such bands from two starts, and keep the lower. Those have 7 to 35 images between their ends, whatever number the run has set, and springs of 5 eV/Å². FIRE moves them whole for up to 250 steps, and only then do their top images climb, by BFGS. They are given up 220 minutes into the search, and in this potential the search's other two limits on time are 180 minutes longer than usual. Within one search, any second potential only recalculates the energies, with no atom moved, and its figures aren't given here.", "The remaining notes are on the crystal's structure and ground state.", "Without a U, the gap in r²SCAN of a compound with moments on an open d shell can be several times too narrow."]}, "run_times": {"this_calculation": ["The learned potential PET-OMat, relaxations and nudged elastic bands for an interstitial's hops, then single points of the smaller cell in MACE-MPA-0 (73 atoms, at least 14 paths, minima and saddles relaxed again with 289 atoms): 2.6 h on 16 vCPUs (AMD EPYC)."]}}